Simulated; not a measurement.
{"formula": "AgGa3Al4", "space_group": "Imm2", "property": "plasma frequency and Fermi velocity", "method": {"name": "r²SCAN", "program": "The DFT code and BoltzTraP2 26.3.1", "known_error": "In our tests on 28 metals, its plasma frequencies missed the measured ones by 13% in the median and were mostly too high, most of all in the magnets Fe and FeSn, at 1.7 and 2.6 times the measured."}, "notes": ["BoltzTraP2 interpolated the bands from 4752 irreducible k-points. The sums over the Fermi surface are at 300 K, without spin–orbit coupling. The plasma frequency is Drude's, unscreened. All electrons are taken to have one mean free path λ, which isn't calculated. Correlations that make electrons heavier are left out."], "values": {"plasma_frequency_eV": 8.11, "rms_fermi_velocity_1e5_m_per_s": 11.4, "resistivity_times_mean_free_path_1e-16_ohm_m2": 9.02, "lowest_plasma_frequency_eV": 7.98, "highest_plasma_frequency_eV": 8.35, "resistivity_times_mean_free_path_along_best_axis_1e-16_ohm_m2": 8.73, "resistivity_times_mean_free_path_along_worst_axis_1e-16_ohm_m2": 9.33}, "structure": {"cell": {"a": 5.574, "b": 9.367, "c": 5.343}, "sites": [["Ag", "2a", 0, 0, 0], ["Ga", "2b", 0, 0.5, 0.4765], ["Ga", "4d", 0, 0.2166, 0.6501], ["Al", "4c", 0.2549, 0, 0.4316], ["Al", "4d", 0, 0.2711, 0.1506]], "relaxed_in": "r²SCAN", "starting_structure": "a calculated one from the Alexandria database"}, "ground_state": {"method": "r²SCAN", "program": "dft", "energy_above_hull_meV_per_atom": 129, "magnetic_order": "none"}, "notes_on_the_results": {"notes": ["The plasma frequency is 8.35 eV along c, 8.01 along b and 7.98 along a, with a root mean square of 8.11. On their own k-mesh, these sums have 0.34 states per eV and atom at the Fermi level.", "The resistivity times λ is 8.73 × 10⁻¹⁶ Ω m² along c, 9.01 along b and 9.33 along a, with a harmonic mean of 9.02."]}, "run_times": {"this_property": ["r²SCAN single point with band energies (8 atoms, 300 k-points, bands at 102 k-points): 31 s on 4 vCPUs (Intel Xeon).", "r²SCAN single point with band energies, 10 runs (8 atoms, 300 k-points): from 13 s (bands at 613 k-points) to 47 s (bands at 1,763 k-points) on 16 vCPUs, summing to 3.3 min.", "BoltzTraP2, band interpolation and Boltzmann transport, 4 runs (8 atoms, 8 bands): from 10 s (102 irreducible k-points) to 27 s (1,763 irreducible k-points) on 4 vCPUs (AMD EPYC), summing to 67 s.", "BoltzTraP2, band interpolation and Boltzmann transport (8 atoms, 8 bands, 4,752 irreducible k-points): 72 s on 32 vCPUs (Intel Xeon).", "Together these used 98 vCPU-minutes."]}}